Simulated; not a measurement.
{"film": "amorphous SiOₓ with x = 1.75", "guest": "Co", "method": "Plane-wave PAW DFT in our DFT code, at Γ, in fixed periodic cells with one added atom of the guest. Many starts were proposed by a learned potential, and r²SCAN found every structure here, with a cutoff of 330 eV, coarse grids and a held total spin. Energies are single points at those structures, with a free spin and the program's search for lower electronic states, in r²SCAN, r²SCAN+rVV10 and PBEsol at 570 eV, and in HSE06 and DD-PBE0 at 510 eV. (The cutoffs are smooth, and the program's warnings quote their upper ends, 10% higher.) Another method may prefer another site, spin or path than r²SCAN's. DD-PBE0 is PBE0 with 1/ε∞ of exact exchange, here 0.43. A full shell with a wide gap was tested for a magnetic state only in r²SCAN. There is no spin–orbit coupling, and no thermal or zero-point term. A cell's highest filled and lowest empty Kohn–Sham levels are given where they lie at the guest, shifted for its images, which can put them outside the gap.", "cells": "The film is modelled by 5 periodic cells, with no surface, which were chosen from 12 for a low energy and a wide gap. Each was built from chosen groups, with no dangling bond, by Wooten, Winer and Weaire's bond switching on our own rough springs, at a chosen 2.2 g/cm³, so its chemistry is assumed, and a deposited film has more defects. The learned potential PET-MAD-S 1.6 then relaxed each, with or without a brief anneal, and kept whichever of 30 or more local disturbances lowered it, and r²SCAN+rVV10 relaxed it to zero stress. This record uses 2 of them.", "check_against_measurements": "We found no measured energy of solution or charge level to check these against. Ten ions' bonds in silica, two silicate glasses and As₂Se₃ were a mean of 3.7% from those in X-ray absorption, and mostly too long, which missed our mark of 3%. The measured ions have compensating charges nearby, which these lack, and six are in a glass of another composition.", "known_errors": "Cells scatter by a median 0.14 eV, and in 10 trials another seed's first search moved the stablest energy by a mean of 0.15 eV (each about 6% of a typical one), and at worst by 0.65 eV. In cells four times as large, 9 energies at charge +1 moved by a mean of 0.02 eV (about 1%), 16 at +2 by 0.10 eV (2%), and 10 at higher charges by 0.25 eV (5%), and at worst by 0.53 eV. About a tenth of charged sites have a potential that is centred away from the guest, and can be further off. VASP's r²SCAN, at the same structures, differed from 21 energies of solution by a mean of 0.04 eV (1.5%). A search twice as hard found a site over 0.1 eV lower for 16 of 81 charges, and ended that much higher for 3. Real films have rarer and deeper sites, and other defects, than a few small cells do, and their density may differ.", "film_alone": {"atoms_in_a_cell": {"Si": 40, "O": 70}, "density_g_per_cm3": 2.28, "r²SCAN_permittivity_at_Γ_as_a_median_of_three_cells": {"static": 4.16, "optical": 2.35}, "gap_at_Γ_eV": {"r²SCAN": 4.88, "r²SCAN+rVV10": 4.83, "PBEsol": 4.38, "HSE06": 5.78, "DD-PBE0": 8.06}}, "definitions": "An energy of solution is that of moving one atom from its own crystal (ferromagnetic hcp Co, relaxed in each semilocal method on a dense mesh), or from the vacuum, to the lowest site found in a cell. Any electrons go to or from the middle of that method's gap. A real contact sets another Fermi level, and each eV higher adds the charge × 1 eV, so a negative energy needn't mean that the metal dissolves. A charge is the whole cell's, and needn't be the guest's oxidation state. Its images are corrected by Kumagai and Oba's scheme. Charges from −1 to +3 were tried. A learned potential relaxed over 100 starts in a cell, in its voids and its bonds, and at each charge r²SCAN relaxed the lowest few and some others. The guest replaces no atom, so a slow reaction with the film could end lower. A charge has values only if r²SCAN leaves no loose electron, hole or spin in the film in at least half of the cells, though the film's own bonds may take up or give a pair of electrons. A level under 0 or over the gap lies in a band. Two of the film's atoms count as bonded up to 0.33 Å over their covalent radii's sum, unless both are Si, Ge, B or P and they share two or more N, O or C neighbours. A bond is listed as broken or made only if their distance also changes by over 0.5 Å, and a metal's contacts with metals, Si or Ge aren't listed.", "stablest_charge_at_mid-gap": {"r²SCAN": "0", "r²SCAN+rVV10": "0", "PBEsol": "0", "HSE06": "+1", "DD-PBE0": "+1"}, "its_mean_energy_of_solution_eV": {"from_its_crystal": {"r²SCAN": 2.97, "r²SCAN+rVV10": 2.96, "PBEsol": 3.0}, "from_the_free_atom": {"r²SCAN": -1.65, "r²SCAN+rVV10": -1.93, "PBEsol": -2.82, "HSE06": -0.95, "DD-PBE0": -0.77}}, "references'_moments_μB": {"the_free_atom": 3.0, "an_atom_of_its_crystal": {"r²SCAN": 1.8, "r²SCAN+rVV10": 1.7, "PBEsol": 1.6}}, "mean_charge_levels_over_the_valence_edge_eV": {"r²SCAN": {"+3/+2": -1.02, "+2/+1": 0.43, "+1/0": 2.27, "0/−1": 3.38}, "r²SCAN+rVV10": {"+3/+2": -1.01, "+2/+1": 0.42, "+1/0": 2.28, "0/−1": 3.36}, "PBEsol": {"+3/+2": -1.03, "+2/+1": 0.16, "+1/0": 1.11, "0/−1": 3.19}, "HSE06": {"+3/+2": -0.69, "+2/+1": 1.24, "+1/0": 3.36, "0/−1": 4.2}, "DD-PBE0": {"+3/+2": 0.23, "+2/+1": 2.85, "+1/0": 5.36, "0/−1": 5.71}}, "methods_agree_on": {"the_stablest_charge": false, "the_sign_from_its_crystal": true, "the_sign_from_the_free_atom": true}, "by_charge": {"−1": {"mean_from_its_crystal_eV": {"r²SCAN": 3.91, "r²SCAN+rVV10": 3.9, "PBEsol": 4.0}, "mean_from_the_free_atom_eV": {"r²SCAN": -0.71, "r²SCAN+rVV10": -0.99, "PBEsol": -1.82, "HSE06": 0.84, "DD-PBE0": 2.24}, "r²SCAN_lowest_sites": {"cell 2": {"from_its_crystal_eV": 3.85, "charge_correction_in_that_eV": 0.36, "film's_bonds_changed": {"broken": {"Si–Si": 2, "Si–O": 1}}, "neighbours_Å": "O 1.78, Si 2.13, Si 2.13, Si 2.14", "cell's_moment_μB": 0, "highest_filled_level": {"over_the_film's_valence_edge_eV": 2.59, "share_on_the_guest": 0.5}, "lowest_empty_level": {"over_the_film's_valence_edge_eV": 4.19, "share_on_the_guest": 0.42}}}}, "0": {"mean_from_its_crystal_eV": {"r²SCAN": 2.97, "r²SCAN+rVV10": 2.96, "PBEsol": 3.0}, "mean_from_the_free_atom_eV": {"r²SCAN": -1.65, "r²SCAN+rVV10": -1.93, "PBEsol": -2.82, "HSE06": -0.47, "DD-PBE0": 0.56}, "r²SCAN_lowest_sites": {"cell 1": {"film's_bonds_changed": "none", "neighbours_Å": "O 2.05, Si 2.14, Si 2.16, O 2.35", "cell's_moment_μB": 1.0, "guest's_Hirshfeld_moment_μB": 1.14, "highest_filled_level": {"over_the_film's_valence_edge_eV": 1.8, "share_on_the_guest": 0.84}, "lowest_empty_level": {"over_the_film's_valence_edge_eV": 4.3, "share_on_the_guest": 0.81}, "atoms_within_3.6_Å_of_the_guest_xyz": "O -0.68 0.25 -1.92; Si 1.64 -0.64 1.23; Si -0.98 -0.39 1.88; O -0.24 -2.08 -1.06; Si -1.24 -1.30 -2.06; O 1.79 -2.22 0.73; O -1.32 1.11 2.45; O -2.31 -1.30 1.42; O 2.93 0.22 0.70; Si 1.20 -2.75 -0.67; O -0.22 2.73 -1.46; O 1.84 2.57 0.07; Si -1.18 1.79 -2.35; O -2.68 -1.41 -1.35; Si -3.28 -1.06 0.16; O 1.91 -0.58 2.84; O -0.57 -1.21 3.23"}, "cell 2": {"from_its_crystal_eV": 2.86, "film's_bonds_changed": "none", "neighbours_Å": "Si 2.06, O 2.19, Si 2.20, Si 2.21, O 2.38", "cell's_moment_μB": 1.0, "guest's_Hirshfeld_moment_μB": 0.98, "highest_filled_level": {"over_the_film's_valence_edge_eV": 1.94, "share_on_the_guest": 0.9}, "lowest_empty_level": {"over_the_film's_valence_edge_eV": 3.74, "share_on_the_guest": 0.69}}}}, "+1": {"mean_from_its_crystal_eV": {"r²SCAN": 3.14, "r²SCAN+rVV10": 3.09, "PBEsol": 4.07}, "mean_from_the_free_atom_eV": {"r²SCAN": -1.48, "r²SCAN+rVV10": -1.8, "PBEsol": -1.75, "HSE06": -0.95, "DD-PBE0": -0.77}, "r²SCAN_lowest_sites": {"cell 1": {"charge_correction_in_that_eV": 0.39, "film's_bonds_changed": "none", "neighbours_Å": "O 2.03, O 2.17, O 2.27, O 2.35", "cell's_moment_μB": 2.0, "guest's_Hirshfeld_moment_μB": 1.94, "highest_filled_level": {"over_the_film's_valence_edge_eV": 1.27, "share_on_the_guest": 0.88}, "atoms_within_3.6_Å_of_the_guest_xyz": "O -1.12 1.52 0.74; O 0.12 -2.16 0.22; O 2.26 -0.11 -0.13; O -0.34 -1.19 -1.99; O -2.85 0.42 -0.82; Si -0.08 -2.67 -1.35; Si -2.37 1.90 -0.33; Si -0.45 2.62 1.86; Si 2.98 0.37 1.28; Si 0.04 -2.80 1.73; O -0.78 -1.83 2.73; O -1.66 2.73 -1.52; O -0.81 1.03 -3.32; Si 3.26 -0.11 -1.49; Si -0.50 -0.54 -3.51"}, "cell 2": {"from_its_crystal_eV": 3.16, "charge_correction_in_that_eV": 0.38, "film's_bonds_changed": "none", "neighbours_Å": "O 2.00, O 2.08, O 2.21, O 2.29, O 2.37", "cell's_moment_μB": 2.0, "guest's_Hirshfeld_moment_μB": 1.89, "highest_filled_level": {"over_the_film's_valence_edge_eV": 1.33, "share_on_the_guest": 0.89}, "lowest_empty_level": {"over_the_film's_valence_edge_eV": 3.5, "share_on_the_guest": 0.54}, "atoms_within_3.6_Å_of_the_guest_xyz": "O 0.44 -1.48 -1.28; O 0.38 2.00 0.46; O -1.91 0.11 1.10; O 0.25 -1.03 2.03; O -1.17 1.46 -1.45; Si -1.39 -1.21 1.96; Si -0.94 2.61 -0.34; Si -1.00 -2.10 -1.85; Si 2.09 -1.59 -1.55; O -1.76 -0.83 -2.54; Si -1.52 0.74 -2.87; O 1.91 1.59 -2.26; Si 1.60 2.67 1.32; O -1.76 -2.84 -0.63; Si -2.52 1.52 1.72; O 2.03 1.59 2.40; O -2.21 2.67 0.63; O 2.66 -2.32 -0.25"}}}, "+2": {"mean_from_its_crystal_eV": {"r²SCAN": 5.16, "r²SCAN+rVV10": 5.1, "PBEsol": 6.1}, "mean_from_the_free_atom_eV": {"r²SCAN": 0.53, "r²SCAN+rVV10": 0.2, "PBEsol": 0.28, "HSE06": 0.7, "DD-PBE0": 0.41}, "r²SCAN_lowest_sites": {"cell 1": {"charge_correction_in_that_eV": 1.55, "film's_bonds_changed": "none", "neighbours_Å": "O 1.96, O 2.00, O 2.02, O 2.06", "cell's_moment_μB": 3.0, "guest's_Hirshfeld_moment_μB": 2.68, "lowest_empty_level": {"over_the_film's_valence_edge_eV": -0.51, "share_on_the_guest": 0.89}, "atoms_within_3.6_Å_of_the_guest_xyz": "O -1.39 0.99 -0.97; O 1.44 1.37 0.19; O 0.88 -1.32 1.24; O -0.13 -1.81 -0.96; Si 0.65 -2.69 0.26; Si -0.80 1.22 -2.59; O 0.67 1.85 -2.26; O -0.64 -0.32 -3.05; Si 1.65 2.42 -1.11; Si 2.26 1.41 1.69; Si 2.15 -0.82 2.25; Si -2.55 1.97 -0.21; O -1.00 1.49 2.69; Si -0.55 -1.89 -2.63"}, "cell 2": {"from_its_crystal_eV": 5.05, "charge_correction_in_that_eV": 1.51, "film's_bonds_changed": "none", "neighbours_Å": "O 1.98, O 1.99, O 2.06, O 2.10, O 2.38", "cell's_moment_μB": 3.0, "guest's_Hirshfeld_moment_μB": 2.67, "lowest_empty_level": {"over_the_film's_valence_edge_eV": -0.49, "share_on_the_guest": 0.86}, "atoms_within_3.6_Å_of_the_guest_xyz": "O 0.39 1.93 0.23; O 0.36 -1.32 -1.45; O 0.15 -1.11 1.73; O -1.90 0.05 0.90; O -1.16 1.35 -1.59; Si -1.53 -1.29 1.83; Si -0.95 2.58 -0.55; Si -1.05 -2.07 -2.03; Si 2.03 -1.56 -1.75; Si 1.60 2.67 1.12; Si -2.54 1.48 1.54; O -1.77 -2.72 -0.74; O 1.97 1.56 2.19; O -1.83 -0.85 -2.76; O 2.51 -2.30 -0.42; O -2.19 2.62 0.45; O 1.89 1.59 -2.46; Si -1.55 0.73 -3.06"}}}, "+3": {"mean_from_its_crystal_eV": {"r²SCAN": 8.62, "r²SCAN+rVV10": 8.52, "PBEsol": 9.32}, "mean_from_the_free_atom_eV": {"r²SCAN": 4.0, "r²SCAN+rVV10": 3.63, "PBEsol": 3.5, "HSE06": 4.28, "DD-PBE0": 4.21}, "r²SCAN_lowest_sites": {"cell 1": {"charge_correction_in_that_eV": 2.99, "film's_bonds_changed": {"broken": {"Si–Si": 1}, "made": {"Si–O": 2}}, "neighbours_Å": "O 1.99, O 2.15, O 2.23, O 2.26", "cell's_moment_μB": 2.0, "guest's_Hirshfeld_moment_μB": 1.93, "highest_filled_level": {"over_the_film's_valence_edge_eV": -0.32, "share_on_the_guest": 0.87}, "lowest_empty_level": {"over_the_film's_valence_edge_eV": 1.71, "share_on_the_guest": 0.49}, "atoms_within_3.6_Å_of_the_guest_xyz": "O -1.28 1.45 0.45; O 0.12 -2.13 0.24; O 2.21 -0.01 -0.26; O -0.40 -1.11 -1.93; Si -0.03 -2.62 -1.35; Si -0.52 2.51 1.60; O -2.73 0.34 -1.55; Si -1.50 -0.27 -2.77; Si -2.44 1.94 -0.65; Si 2.99 0.36 1.17; Si 0.07 -2.85 1.75; Si 3.13 0.08 -1.63; O 2.65 1.91 1.44; O -0.83 1.06 -3.32; O 2.62 -0.66 2.36; O -0.70 -2.00 2.90"}, "cell 2": {"from_its_crystal_eV": 8.34, "charge_correction_in_that_eV": 2.82, "film's_bonds_changed": "none", "neighbours_Å": "O 1.99, O 2.00, O 2.08, O 2.10, O 2.35", "cell's_moment_μB": 4.0, "guest's_Hirshfeld_moment_μB": 2.67, "atoms_within_3.6_Å_of_the_guest_xyz": "O 0.40 1.93 0.26; O 0.35 -1.36 -1.41; O 0.15 -1.12 1.75; O -1.90 0.01 0.89; O -1.12 1.33 -1.58; Si -1.53 -1.31 1.84; Si -0.94 2.57 -0.54; Si -1.06 -2.10 -2.01; Si 2.02 -1.57 -1.76; Si -2.53 1.45 1.53; Si 1.63 2.65 1.13; O 2.02 1.54 2.19; O -1.81 -2.77 -0.74; O -1.82 -0.87 -2.73; O -2.19 2.59 0.44; O 2.55 -2.32 -0.44; Si -1.53 0.70 -3.06; O 1.89 1.58 -2.47"}}}}, "doubts": ["Some of these results are doubtful; see the notes after them."], "notes_on_the_results": {"doubts": ["At charge −1, the cells' sites rank quite differently in PBEsol, HSE06 and DD-PBE0 than in r²SCAN, so the mean there is probably too high, and its levels unsure.", "At charge +3 in cell 2, in r²SCAN, r²SCAN+rVV10, PBEsol, HSE06 and DD-PBE0, a hole lies in the film, or in a new bond between its anions.", "At charge +3, the cells' sites rank quite differently in DD-PBE0 than in r²SCAN, so the mean there is probably too high, and its levels unsure."]}, "run_times": ["the guest's starting places, by geometry alone, 2 runs: 17 s each on 4 vCPUs (Intel Xeon).", "relaxations with a learned potential, and not DFT, 20 runs (111 atoms): 6 to 28 s each on one shared H100.", "relaxations at each charge, in r²SCAN at the searches' cutoff, in our DFT code, 2 runs (111 atoms): 249 to 335 s each on one H100.", "single points in r²SCAN, then r²SCAN+rVV10, then PBEsol, with the search for lower states, in our DFT code, 12 runs (110 to 111 atoms): 52 to 485 s each on 8 vCPUs (AMD EPYC, AMD EPYC 9755).", "single points in HSE06, then DD-PBE0, with the search for lower states, in our DFT code, 2 runs (110 atoms): 16 to 18 s each on one H200.", "single points in HSE06, then DD-PBE0, with the search for lower states, in our DFT code, 4 runs (111 atoms): 31 to 44 s each on one H100.", "single points in HSE06, then DD-PBE0, with the search for lower states, in our DFT code, 6 runs (111 atoms): 903 to 3,383 s each on 16 vCPUs (AMD EPYC 9755, Intel Xeon 6975P-C).", "relaxations of the film with the guest taken out, in r²SCAN at the searches' cutoff, in our DFT code, 2 runs (110 atoms): 393 to 405 s each on 4 vCPUs (AMD EPYC 9755).", "single points in r²SCAN, with the search for lower states, in our DFT code (110 atoms): 49 s on 8 vCPUs (AMD EPYC 9755).", "the free atom in r²SCAN, in our DFT code (1 atoms): 367 s on 8 vCPUs (AMD EPYC).", "the free atom in r²SCAN+rVV10, in our DFT code (1 atoms): 169 s on 8 vCPUs (AMD EPYC).", "the free atom in PBEsol, in our DFT code (1 atoms): 37 s on 8 vCPUs (AMD EPYC).", "the free atom in HSE06, in our DFT code (1 atoms): 197 s on 8 vCPUs (AMD EPYC).", "the free atom in DD-PBE0, in our DFT code (1 atoms): 244 s on 8 vCPUs (AMD EPYC).", "the guest's own crystal, relaxed in r²SCAN, in our DFT code (2 atoms): 24 s on 8 vCPUs (AMD EPYC).", "the guest's own crystal, relaxed in r²SCAN+rVV10, in our DFT code (2 atoms): 17 s on 8 vCPUs (AMD EPYC).", "the guest's own crystal, relaxed in PBEsol, in our DFT code (2 atoms): 10 s on 8 vCPUs (AMD EPYC)."]}